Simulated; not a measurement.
{"material": "amorphous B₀.₅Mg₀.₅O₀.₉₁N₀.₂₃ on 4H-SiC", "family": "amorphous insulators on GaN and silicon carbide", "design": {"channel": "4H-SiC", "host": "B", "guest": "Mg", "share": 0.5, "nitrogen": 0.2}, "what": "one periodic stack of amorphous B₀.₅Mg₀.₅O₀.₉₁N₀.₂₃ and 4H-SiC(0001), with two interfaces", "formula": "Mg30B30C120H24N16O63Si120", "method": "Quenched from the melt with the learned potential PET-MAD, and partly relaxed in r²SCAN with the channel's inner planes held. The barriers use this stack's line-up, HSE06 edges for the channel, and dielectric-dependent PBE0 edges for the vibrating glass. The channel is two mirrored halves, whose backs are capped with hydrogen and face each other across a gap.", "check_against_measurements": {"summary": "Barriers for holes were compared with 18 photoemission values from three groups, mostly of simple oxides on GaN. A change of insulator within one group's values was 0.63 eV off, against 1.03 eV for predicting no change, but among the metal oxides alone it was hardly better than predicting no change. Barriers for electrons failed the same check (1.6 eV off, no better than no change), and oxynitrides, the interface's own dipole and the other properties are unchecked.", "properties": {"barrier for holes": {"bar": "missed, with an error in a change of 0.63 eV, where 0.5 was allowed and predicting no change gives 1.03", "least_change_taken_as_resolved": "0.65 eV"}}, "failed": {"barrier for electrons": "an error in a change of 1.63 eV, against a bar of 0.50 and 1.60 for predicting no change"}}, "known_limit": "Against 12 measured cases on GaN and SiC, ten of this method's conduction edges were within about 0.8 eV, as often high as low. MgO's was about 3 eV too low, and that of an oxide of Al and Ti 1.5 eV too high. So a change in the barrier for electrons between insulators was no better than predicting none.", "caveats": ["By our own rule, a cell is partly crystallised if its cations' strongest Bragg peak is over half a perfect crystal's. Glassy ones have 0.15 to 0.4 of it, and some lie between.", "The hybrid's gaps of these glasses can miss those of real films by about 2 eV either way. Silica's is 9.9 eV against a measured 8.9 (Afanas'ev and Stesmans, 2000), and MgO's barriers on GaN are 2.3 eV for holes and 0.1 for electrons, against a measured 1.2 and 2.8 (Supardan and colleagues, 2019)."], "why_null": "On GaN, this method put the conduction edge about 3 eV too low for MgO, and 1.5 eV too high for an oxide of Al and Ti, so it gives no barrier for electrons for insulators like those.", "quench_ps": 13.8, "partly_crystallised": false, "strongest_bragg_peak_of_the_cations": 0.161, "barriers_ev": {"electrons": null, "holes": 2.178}, "r2scan_gap_at_one_k_point_ev": 2.683, "largest_force_left_ev_angstrom": 0.08, "structure_from_learned_potential": {"lattice_angstrom": [[9.228, 5.328, 0.0], [-9.228, 5.328, 0.0], [0.0, 0.0, 46.141]], "sites_fractional": [["Si", 0.0049, 0.5036, 0.5939], ["Si", 0.1656, 0.8363, 0.5938], ["Si", 0.9958, 0.9963, 0.5929], ["Si", 0.1617, 0.3329, 0.5918], ["Si", 0.326, 0.6675, 0.5945], ["Si", 0.3315, 0.1684, 0.5941], ["Si", 0.4981, 0.5036, 0.5948], ["Si", 0.6623, 0.8361, 0.5944], ["Si", 0.501, 0.0068, 0.5952], ["Si", 0.667, 0.3422, 0.5936], ["Si", 0.8374, 0.6757, 0.5942], ["Si", 0.8351, 0.1753, 0.593], ["C", 0.1644, 0.6699, 0.5795], ["C", 0.3344, 0.0039, 0.5805], ["C", 0.1631, 0.1656, 0.5807], ["C", 0.3315, 0.5006, 0.5807], ["C", 0.4969, 0.836, 0.5813], ["C", 0.4978, 0.3373, 0.5806], ["C", 0.6661, 0.6695, 0.5814], ["C", 0.8311, 0.0029, 0.5809], ["C", 0.667, 0.1725, 0.5806], ["C", 0.8367, 0.5072, 0.5815], ["C", 0.9994, 0.8358, 0.5792], ["C", 0.9994, 0.3363, 0.5783], ["Si", 0.1662, 0.6671, 0.5392], ["Si", 0.3339, 0.0005, 0.5396], ["Si", 0.166, 0.1661, 0.5392], ["Si", 0.3331, 0.5002, 0.5394], ["Si", 0.4991, 0.8339, 0.5399], ["Si", 0.4994, 0.3339, 0.5395], ["Si", 0.6664, 0.6669, 0.5397], ["Si", 0.8327, 0.0004, 0.5394], ["Si", 0.6664, 0.1674, 0.5395], ["Si", 0.8344, 0.5017, 0.5397], ["Si", 0.9998, 0.8333, 0.5388], ["Si", 0.9998, 0.334, 0.5383], ["C", 0.1667, 0.5, 0.5258], ["C", 0.3333, 0.8333, 0.5258], ["C", 0.1667, 1.0, 0.5258], ["C", 0.3333, 0.3333, 0.5258], ["C", 0.5, 0.6667, 0.5258], ["C", 0.5, 0.1667, 0.5258], ["C", 0.6667, 0.5, 0.5258], ["C", 0.8333, 0.8333, 0.5258], ["C", 0.6667, 1.0, 0.5258], ["C", 0.8333, 0.3333, 0.5258], ["C", 0.0, 0.6667, 0.5258], ["C", 0.0, 0.1667, 0.5258], ["Si", 0.1667, 0.5, 0.4848], ["Si", 0.3333, 0.8333, 0.4848], ["Si", 0.1667, 1.0, 0.4848], ["Si", 0.3333, 0.3333, 0.4848], ["Si", 0.5, 0.6667, 0.4848], ["Si", 0.5, 0.1667, 0.4848], ["Si", 0.6667, 0.5, 0.4848], ["Si", 0.8333, 0.8333, 0.4848], ["Si", 0.6667, 1.0, 0.4848], ["Si", 0.8333, 0.3333, 0.4848], ["Si", 0.0, 0.6667, 0.4848], ["Si", 0.0, 0.1667, 0.4848], ["C", 0.1667, 0.6667, 0.4711], ["C", 0.3333, 0.0, 0.4711], ["C", 0.1667, 0.1667, 0.4711], ["C", 0.3333, 0.5, 0.4711], ["C", 0.5, 0.8333, 0.4711], ["C", 0.5, 0.3333, 0.4711], ["C", 0.6667, 0.6667, 0.4711], ["C", 0.8333, 0.0, 0.4711], ["C", 0.6667, 0.1667, 0.4711], ["C", 0.8333, 0.5, 0.4711], ["C", 0.0, 0.8333, 0.4711], ["C", 0.0, 0.3333, 0.4711], ["Si", 0.1667, 0.6667, 0.4302], ["Si", 0.3333, 0.0, 0.4302], ["Si", 0.1667, 0.1667, 0.4302], ["Si", 0.3333, 0.5, 0.4302], ["Si", 0.5, 0.8333, 0.4302], ["Si", 0.5, 0.3333, 0.4302], ["Si", 0.6667, 0.6667, 0.4302], ["Si", 0.8333, 0.0, 0.4302], ["Si", 0.6667, 0.1667, 0.4302], ["Si", 0.8333, 0.5, 0.4302], ["Si", 0.0, 0.8333, 0.4302], ["Si", 0.0, 0.3333, 0.4302], ["C", 1.0, 0.5, 0.4167], ["C", 0.1667, 0.8333, 0.4167], ["C", 0.0, 0.0, 0.4167], ["C", 0.1667, 0.3333, 0.4167], ["C", 0.3333, 0.6667, 0.4167], ["C", 0.3333, 0.1667, 0.4167], ["C", 0.5, 0.5, 0.4167], ["C", 0.6667, 0.8333, 0.4167], ["C", 0.5, 1.0, 0.4167], ["C", 0.6667, 0.3333, 0.4167], ["C", 0.8333, 0.6667, 0.4167], ["C", 0.8333, 0.1667, 0.4167], ["Si", 1.0, 0.5, 0.3756], ["Si", 0.1667, 0.8333, 0.3756], ["Si", 0.0, 0.0, 0.3756], ["Si", 0.1667, 0.3333, 0.3756], ["Si", 0.3333, 0.6667, 0.3756], ["Si", 0.3333, 0.1667, 0.3756], ["Si", 0.5, 0.5, 0.3756], ["Si", 0.6667, 0.8333, 0.3756], ["Si", 0.5, 1.0, 0.3756], ["Si", 0.6667, 0.3333, 0.3756], ["Si", 0.8333, 0.6667, 0.3756], ["Si", 0.8333, 0.1667, 0.3756], ["C", 0.1667, 0.6667, 0.362], ["C", 0.3333, 0.0, 0.362], ["C", 0.1667, 0.1667, 0.362], ["C", 0.3333, 0.5, 0.362], ["C", 0.5, 0.8333, 0.362], ["C", 0.5, 0.3333, 0.362], ["C", 0.6667, 0.6667, 0.362], ["C", 0.8333, 0.0, 0.362], ["C", 0.6667, 0.1667, 0.362], ["C", 0.8333, 0.5, 0.362], ["C", 0.0, 0.8333, 0.362], ["C", 0.0, 0.3333, 0.362], ["H", 0.1667, 0.6667, 0.3388], ["H", 0.3333, 0.0, 0.3388], ["H", 0.1667, 0.1667, 0.3388], ["H", 0.3333, 0.5, 0.3388], ["H", 0.5, 0.8333, 0.3388], ["H", 0.5, 0.3333, 0.3388], ["H", 0.6667, 0.6667, 0.3388], ["H", 0.8333, 0.0, 0.3388], ["H", 0.6667, 0.1667, 0.3388], ["H", 0.8333, 0.5, 0.3388], ["H", 0.0, 0.8333, 0.3388], ["H", 0.0, 0.3333, 0.3388], ["Si", 0.9951, 0.4953, 0.001], ["Si", 0.1694, 0.834, 0.9954], ["Si", 0.9982, 0.9989, 0.9984], ["Si", 0.1582, 0.3363, 0.9983], ["Si", 0.3346, 0.6677, 0.9998], ["Si", 0.33, 0.1743, 0.9989], ["Si", 0.5027, 0.5022, 0.0002], ["Si", 0.6679, 0.8368, 0.0012], ["Si", 0.5058, 0.0118, 0.0015], ["Si", 0.6643, 0.3313, 0.0023], ["Si", 0.8265, 0.6655, 0.9999], ["Si", 0.8381, 0.1717, 0.0025], ["C", 0.1652, 0.6668, 0.0121], ["C", 0.3328, 0.0042, 0.0115], ["C", 0.162, 0.1683, 0.0128], ["C", 0.3339, 0.4997, 0.0124], ["C", 0.5, 0.8388, 0.0132], ["C", 0.4991, 0.3352, 0.0138], ["C", 0.6648, 0.6685, 0.0145], ["C", 0.8346, 0.0015, 0.0138], ["C", 0.6697, 0.1697, 0.0157], ["C", 0.8305, 0.5013, 0.0132], ["C", 0.0001, 0.8311, 0.0114], ["C", 0.9997, 0.3364, 0.0161], ["Si", 0.1663, 0.6671, 0.0538], ["Si", 0.3323, 0.0002, 0.0537], ["Si", 0.1654, 0.1669, 0.0539], ["Si", 0.3331, 0.4993, 0.054], ["Si", 0.4998, 0.8344, 0.0546], ["Si", 0.4992, 0.3335, 0.0548], ["Si", 0.6663, 0.6669, 0.055], ["Si", 0.8343, 0.0003, 0.0547], ["Si", 0.6672, 0.167, 0.0558], ["Si", 0.8332, 0.5006, 0.0547], ["Si", 0.0006, 0.8329, 0.0535], ["Si", 0.0007, 0.334, 0.0556], ["C", 0.1667, 0.5, 0.0681], ["C", 0.3333, 0.8333, 0.0681], ["C", 0.1667, 1.0, 0.0681], ["C", 0.3333, 0.3333, 0.0681], ["C", 0.5, 0.6667, 0.0681], ["C", 0.5, 0.1667, 0.0681], ["C", 0.6667, 0.5, 0.0681], ["C", 0.8333, 0.8333, 0.0681], ["C", 0.6667, 1.0, 0.0681], ["C", 0.8333, 0.3333, 0.0681], ["C", 0.0, 0.6667, 0.0681], ["C", 0.0, 0.1667, 0.0681], ["Si", 0.1667, 0.5, 0.1091], ["Si", 0.3333, 0.8333, 0.1091], ["Si", 0.1667, 1.0, 0.1091], ["Si", 0.3333, 0.3333, 0.1091], ["Si", 0.5, 0.6667, 0.1091], ["Si", 0.5, 0.1667, 0.1091], ["Si", 0.6667, 0.5, 0.1091], ["Si", 0.8333, 0.8333, 0.1091], ["Si", 0.6667, 1.0, 0.1091], ["Si", 0.8333, 0.3333, 0.1091], ["Si", 0.0, 0.6667, 0.1091], ["Si", 0.0, 0.1667, 0.1091], ["C", 0.1667, 0.6667, 0.1228], ["C", 0.3333, 0.0, 0.1228], ["C", 0.1667, 0.1667, 0.1228], ["C", 0.3333, 0.5, 0.1228], ["C", 0.5, 0.8333, 0.1228], ["C", 0.5, 0.3333, 0.1228], ["C", 0.6667, 0.6667, 0.1228], ["C", 0.8333, 0.0, 0.1228], ["C", 0.6667, 0.1667, 0.1228], ["C", 0.8333, 0.5, 0.1228], ["C", 0.0, 0.8333, 0.1228], ["C", 0.0, 0.3333, 0.1228], ["Si", 0.1667, 0.6667, 0.1637], ["Si", 0.3333, 0.0, 0.1637], ["Si", 0.1667, 0.1667, 0.1637], ["Si", 0.3333, 0.5, 0.1637], ["Si", 0.5, 0.8333, 0.1637], ["Si", 0.5, 0.3333, 0.1637], ["Si", 0.6667, 0.6667, 0.1637], ["Si", 0.8333, 0.0, 0.1637], ["Si", 0.6667, 0.1667, 0.1637], ["Si", 0.8333, 0.5, 0.1637], ["Si", 0.0, 0.8333, 0.1637], ["Si", 0.0, 0.3333, 0.1637], ["C", 1.0, 0.5, 0.1772], ["C", 0.1667, 0.8333, 0.1772], ["C", 0.0, 0.0, 0.1772], ["C", 0.1667, 0.3333, 0.1772], ["C", 0.3333, 0.6667, 0.1772], ["C", 0.3333, 0.1667, 0.1772], ["C", 0.5, 0.5, 0.1772], ["C", 0.6667, 0.8333, 0.1772], ["C", 0.5, 1.0, 0.1772], ["C", 0.6667, 0.3333, 0.1772], ["C", 0.8333, 0.6667, 0.1772], ["C", 0.8333, 0.1667, 0.1772], ["Si", 1.0, 0.5, 0.2183], ["Si", 0.1667, 0.8333, 0.2183], ["Si", 0.0, 0.0, 0.2183], ["Si", 0.1667, 0.3333, 0.2183], ["Si", 0.3333, 0.6667, 0.2183], ["Si", 0.3333, 0.1667, 0.2183], ["Si", 0.5, 0.5, 0.2183], ["Si", 0.6667, 0.8333, 0.2183], ["Si", 0.5, 1.0, 0.2183], ["Si", 0.6667, 0.3333, 0.2183], ["Si", 0.8333, 0.6667, 0.2183], ["Si", 0.8333, 0.1667, 0.2183], ["C", 0.1667, 0.6667, 0.2319], ["C", 0.3333, 0.0, 0.2319], ["C", 0.1667, 0.1667, 0.2319], ["C", 0.3333, 0.5, 0.2319], ["C", 0.5, 0.8333, 0.2319], ["C", 0.5, 0.3333, 0.2319], ["C", 0.6667, 0.6667, 0.2319], ["C", 0.8333, 0.0, 0.2319], ["C", 0.6667, 0.1667, 0.2319], ["C", 0.8333, 0.5, 0.2319], ["C", 0.0, 0.8333, 0.2319], ["C", 0.0, 0.3333, 0.2319], ["H", 0.1667, 0.6667, 0.2551], ["H", 0.3333, 0.0, 0.2551], ["H", 0.1667, 0.1667, 0.2551], ["H", 0.3333, 0.5, 0.2551], ["H", 0.5, 0.8333, 0.2551], ["H", 0.5, 0.3333, 0.2551], ["H", 0.6667, 0.6667, 0.2551], ["H", 0.8333, 0.0, 0.2551], ["H", 0.6667, 0.1667, 0.2551], ["H", 0.8333, 0.5, 0.2551], ["H", 0.0, 0.8333, 0.2551], ["H", 0.0, 0.3333, 0.2551], ["N", 0.1769, 0.8296, 0.9582], ["Mg", 0.2423, 0.5458, 0.7056], ["B", 0.9594, 0.0028, 0.6929], ["B", 0.5619, 0.257, 0.7018], ["O", 0.1292, 0.3488, 0.7598], ["B", 0.0121, 0.3334, 0.7434], ["B", 0.2685, 0.6854, 0.7612], ["O", 0.8976, 0.5365, 0.7984], ["O", 0.6899, 0.162, 0.8675], ["Mg", 0.8246, 0.0127, 0.6468], ["Mg", 0.8175, 0.8485, 0.9406], ["B", 0.4914, 0.6959, 0.8614], ["O", 0.9543, 0.73, 0.7199], ["B", 0.8785, 0.7245, 0.6951], ["N", 0.6736, 0.9234, 0.7731], ["Mg", 0.9318, 0.9367, 0.7961], ["B", 0.6516, 0.8841, 0.8962], ["O", 0.9448, 0.3143, 0.923], ["O", 0.9832, 0.4671, 0.9652], ["O", 0.4019, 0.3843, 0.731], ["O", 0.8117, 0.3779, 0.838], ["O", 0.3224, 0.1698, 0.6296], ["O", 0.1462, 0.157, 0.914], ["N", 0.631, 0.7329, 0.7343], ["O", 0.3182, 0.001, 0.9182], ["O", 0.5226, 0.5053, 0.9634], ["Mg", 0.5106, 0.8515, 0.9492], ["Mg", 0.8737, 0.4903, 0.7131], ["O", 0.2985, 0.7164, 0.7344], ["O", 0.3444, 0.6791, 0.9647], ["B", 0.8217, 0.3265, 0.9149], ["Mg", 0.2734, 0.3165, 0.9394], ["O", 0.6701, 0.3586, 0.6286], ["O", 0.6929, 0.2638, 0.6897], ["O", 0.9713, 0.9661, 0.6294], ["O", 0.899, 0.9143, 0.8394], ["O", 0.3862, 0.0286, 0.8615], ["B", 0.381, 0.7797, 0.8966], ["B", 0.9212, 0.835, 0.6455], ["O", 0.6294, 0.7891, 0.8726], ["O", 0.2963, 0.3947, 0.6868], ["Mg", 0.0981, 0.687, 0.8073], ["O", 0.876, 0.214, 0.7471], ["O", 0.0777, 0.9222, 0.8708], ["Mg", 0.9613, 0.1479, 0.9046], ["N", 0.3676, 0.708, 0.8689], ["B", 0.9826, 0.3231, 0.9549], ["O", 0.6619, 0.841, 0.6301], ["O", 0.2188, 0.4922, 0.8412], ["O", 0.9969, 0.1473, 0.8631], ["N", 0.242, 0.6524, 0.7885], ["O", 0.1089, 0.0529, 0.7734], ["B", 0.3537, 0.2688, 0.8096], ["O", 0.5601, 0.2567, 0.841], ["N", 0.5248, 0.8829, 0.9068], ["O", 0.9898, 0.9814, 0.963], ["O", 0.5105, 0.0321, 0.6308], ["B", 0.421, 0.1424, 0.8443], ["Mg", 0.643, 0.4806, 0.6557], ["O", 0.0744, 0.0662, 0.7102], ["N", 0.5817, 0.9372, 0.7205], ["O", 0.7327, 0.4767, 0.7441], ["O", 0.7883, 0.6529, 0.9639], ["Mg", 0.6639, 0.6206, 0.8785], ["O", 0.1313, 0.3164, 0.6286], ["O", 0.8337, 0.4355, 0.8997], ["Mg", 0.2122, 0.4567, 0.7966], ["Mg", 0.1289, 0.9201, 0.7135], ["N", 0.0315, 0.4821, 0.631], ["Mg", 0.7969, 0.1388, 0.7859], ["O", 0.5443, 0.0458, 0.9646], ["Mg", 0.4874, 0.6911, 0.6506], ["Mg", 0.6134, 0.54, 0.7238], ["Mg", 0.1573, 0.617, 0.9456], ["Mg", 0.3212, 0.9988, 0.648], ["O", 0.4942, 0.5072, 0.6314], ["O", 0.3237, 0.1927, 0.9641], ["B", 0.1722, 0.5979, 0.6449], ["Mg", 0.769, 0.1388, 0.7108], ["Mg", 0.8702, 0.6519, 0.7662], ["O", 0.3191, 0.3608, 0.8705], ["O", 0.7692, 0.5899, 0.6878], ["N", 0.496, 0.3326, 0.687], ["N", 0.279, 0.9117, 0.688], ["B", 0.3359, 0.4416, 0.8469], ["O", 0.5149, 0.1776, 0.7269], ["O", 0.4861, 0.706, 0.6913], ["O", 0.057, 0.8219, 0.787], ["O", 0.6643, 0.6287, 0.9209], ["O", 0.3133, 0.1589, 0.8309], ["N", 0.8608, 0.2048, 0.6308], ["O", 0.6667, 0.8359, 0.966], ["B", 0.5645, 0.7846, 0.7144], ["O", 0.2381, 0.9523, 0.7499], ["O", 0.1587, 0.843, 0.6282], ["B", 0.1435, 0.9459, 0.7704], ["Mg", 0.3146, 0.3271, 0.6495], ["O", 0.3243, 0.3782, 0.8168], ["B", 0.2561, 0.8661, 0.931], ["O", 0.0276, 0.4326, 0.7224], ["B", 0.2212, 0.7722, 0.6814], ["O", 0.86, 0.6947, 0.8626], ["O", 0.7247, 0.2795, 0.7911], ["B", 0.2329, 0.6144, 0.8535], ["N", 0.1616, 0.632, 0.6751], ["B", 0.8096, 0.3992, 0.8075], ["B", 0.6207, 0.9369, 0.7482], ["O", 0.6571, 0.3085, 0.9669], ["B", 0.6853, 0.2549, 0.8499], ["O", 0.4863, 0.5804, 0.8481], ["B", 0.9345, 0.0664, 0.8399], ["O", 0.7861, 0.952, 0.9082], ["Mg", 0.9201, 0.5442, 0.8653], ["N", 0.1298, 0.3461, 0.962], ["O", 0.404, 0.264, 0.7834], ["O", 0.7804, 0.7664, 0.777], ["B", 0.9461, 0.8432, 0.8585], ["O", 0.129, 0.659, 0.851], ["Mg", 0.1724, 0.0304, 0.9411], ["Mg", 0.1855, 0.1544, 0.8723], ["N", 0.2517, 0.7532, 0.9116], ["Mg", 0.5257, 0.0724, 0.8949], ["Mg", 0.2318, 0.2333, 0.7525], ["Mg", 0.2154, 0.8595, 0.8765], ["B", 0.3904, 0.3634, 0.7017], ["B", 0.6348, 0.1869, 0.953], ["O", 0.8477, 0.7021, 0.6309], ["O", 0.6813, 0.2057, 0.9245], ["Mg", 0.6804, 0.2078, 0.6482], ["B", 0.6932, 0.8004, 0.7615], ["N", 0.9227, 0.8545, 0.6767], ["O", 0.8538, 0.1973, 0.9674], ["Mg", 0.5832, 0.2982, 0.7631], ["N", 0.3082, 0.6578, 0.6307], ["Mg", 0.3959, 0.9553, 0.7256], ["B", 0.6536, 0.5872, 0.9488], ["O", 0.8655, 0.053, 0.6872], ["O", 0.9135, 0.1067, 0.8134], ["B", 0.0044, 0.3349, 0.6326]]}, "structure_after_r2scan": {"lattice_angstrom": [[9.228, 5.328, 0.0], [-9.228, 5.328, 0.0], [0.0, 0.0, 46.141]], "sites_fractional": [["Si", 0.005, 0.5002, 0.594], ["Si", 0.1657, 0.8327, 0.5941], ["Si", 0.9975, 0.9921, 0.593], ["Si", 0.1629, 0.3298, 0.5919], ["Si", 0.3274, 0.6646, 0.5946], ["Si", 0.3326, 0.1642, 0.5945], ["Si", 0.4994, 0.4994, 0.5949], ["Si", 0.6637, 0.8333, 0.5944], ["Si", 0.5017, 0.0032, 0.595], ["Si", 0.668, 0.3378, 0.5935], ["Si", 0.8374, 0.6712, 0.5938], ["Si", 0.8364, 0.1712, 0.5929], ["C", 0.1653, 0.6671, 0.5798], ["C", 0.3344, 0.0001, 0.5806], ["C", 0.1644, 0.1627, 0.5809], ["C", 0.3325, 0.4979, 0.5808], ["C", 0.498, 0.8332, 0.5812], ["C", 0.4987, 0.3335, 0.5807], ["C", 0.6665, 0.6665, 0.5814], ["C", 0.8328, 0.9996, 0.5809], ["C", 0.6681, 0.169, 0.5805], ["C", 0.8369, 0.5034, 0.5812], ["C", 0.0003, 0.8321, 0.579], ["C", 0.0005, 0.3335, 0.5782], ["Si", 0.1662, 0.6667, 0.5394], ["Si", 0.3338, 0.9999, 0.5397], ["Si", 0.1661, 0.1655, 0.5394], ["Si", 0.3333, 0.4996, 0.5396], ["Si", 0.4992, 0.8333, 0.54], ["Si", 0.4994, 0.3332, 0.5396], ["Si", 0.6663, 0.6663, 0.5398], ["Si", 0.833, 0.9998, 0.5395], ["Si", 0.6666, 0.1668, 0.5395], ["Si", 0.8347, 0.5012, 0.5397], ["Si", 0.0001, 0.8328, 0.5388], ["Si", 1.0, 0.3335, 0.5384], ["C", 0.1667, 0.5, 0.5258], ["C", 0.3333, 0.8333, 0.5258], ["C", 0.1667, 1.0, 0.5258], ["C", 0.3333, 0.3333, 0.5258], ["C", 0.5, 0.6667, 0.5258], ["C", 0.5, 0.1667, 0.5258], ["C", 0.6667, 0.5, 0.5258], ["C", 0.8333, 0.8333, 0.5258], ["C", 0.6667, 1.0, 0.5258], ["C", 0.8333, 0.3333, 0.5258], ["C", 0.0, 0.6667, 0.5258], ["C", 0.0, 0.1667, 0.5258], ["Si", 0.1667, 0.5, 0.4848], ["Si", 0.3333, 0.8333, 0.4848], ["Si", 0.1667, 1.0, 0.4848], ["Si", 0.3333, 0.3333, 0.4848], ["Si", 0.5, 0.6667, 0.4848], ["Si", 0.5, 0.1667, 0.4848], ["Si", 0.6667, 0.5, 0.4848], ["Si", 0.8333, 0.8333, 0.4848], ["Si", 0.6667, 1.0, 0.4848], ["Si", 0.8333, 0.3333, 0.4848], ["Si", 0.0, 0.6667, 0.4848], ["Si", 0.0, 0.1667, 0.4848], ["C", 0.1667, 0.6667, 0.4711], ["C", 0.3333, 0.0, 0.4711], ["C", 0.1667, 0.1667, 0.4711], ["C", 0.3333, 0.5, 0.4711], ["C", 0.5, 0.8333, 0.4711], ["C", 0.5, 0.3333, 0.4711], ["C", 0.6667, 0.6667, 0.4711], ["C", 0.8333, 0.0, 0.4711], ["C", 0.6667, 0.1667, 0.4711], ["C", 0.8333, 0.5, 0.4711], ["C", 0.0, 0.8333, 0.4711], ["C", 0.0, 0.3333, 0.4711], ["Si", 0.1667, 0.6667, 0.4302], ["Si", 0.3333, 0.0, 0.4302], ["Si", 0.1667, 0.1667, 0.4302], ["Si", 0.3333, 0.5, 0.4302], ["Si", 0.5, 0.8333, 0.4302], ["Si", 0.5, 0.3333, 0.4302], ["Si", 0.6667, 0.6667, 0.4302], ["Si", 0.8333, 0.0, 0.4302], ["Si", 0.6667, 0.1667, 0.4302], ["Si", 0.8333, 0.5, 0.4302], ["Si", 0.0, 0.8333, 0.4302], ["Si", 0.0, 0.3333, 0.4302], ["C", 1.0, 0.5, 0.4167], ["C", 0.1667, 0.8333, 0.4167], ["C", 0.0, 0.0, 0.4167], ["C", 0.1667, 0.3333, 0.4167], ["C", 0.3333, 0.6667, 0.4167], ["C", 0.3333, 0.1667, 0.4167], ["C", 0.5, 0.5, 0.4167], ["C", 0.6667, 0.8333, 0.4167], ["C", 0.5, 1.0, 0.4167], ["C", 0.6667, 0.3333, 0.4167], ["C", 0.8333, 0.6667, 0.4167], ["C", 0.8333, 0.1667, 0.4167], ["Si", 1.0, 0.5, 0.3756], ["Si", 0.1667, 0.8333, 0.3756], ["Si", 0.0, 0.0, 0.3756], ["Si", 0.1667, 0.3333, 0.3756], ["Si", 0.3333, 0.6667, 0.3756], ["Si", 0.3333, 0.1667, 0.3756], ["Si", 0.5, 0.5, 0.3756], ["Si", 0.6667, 0.8333, 0.3756], ["Si", 0.5, 1.0, 0.3756], ["Si", 0.6667, 0.3333, 0.3756], ["Si", 0.8333, 0.6667, 0.3756], ["Si", 0.8333, 0.1667, 0.3756], ["C", 0.1667, 0.6667, 0.362], ["C", 0.3333, 0.0, 0.362], ["C", 0.1667, 0.1667, 0.362], ["C", 0.3333, 0.5, 0.362], ["C", 0.5, 0.8333, 0.362], ["C", 0.5, 0.3333, 0.362], ["C", 0.6667, 0.6667, 0.362], ["C", 0.8333, 0.0, 0.362], ["C", 0.6667, 0.1667, 0.362], ["C", 0.8333, 0.5, 0.362], ["C", 0.0, 0.8333, 0.362], ["C", 0.0, 0.3333, 0.362], ["H", 0.1667, 0.6667, 0.3388], ["H", 0.3333, 0.0, 0.3388], ["H", 0.1667, 0.1667, 0.3388], ["H", 0.3333, 0.5, 0.3388], ["H", 0.5, 0.8333, 0.3388], ["H", 0.5, 0.3333, 0.3388], ["H", 0.6667, 0.6667, 0.3388], ["H", 0.8333, 0.0, 0.3388], ["H", 0.6667, 0.1667, 0.3388], ["H", 0.8333, 0.5, 0.3388], ["H", 0.0, 0.8333, 0.3388], ["H", 0.0, 0.3333, 0.3388], ["Si", 0.9946, 0.4928, 0.0007], ["Si", 0.1697, 0.8308, 0.9953], ["Si", 0.9991, 0.9968, 0.9989], ["Si", 0.1587, 0.3344, 0.998], ["Si", 0.3356, 0.6659, 0.0], ["Si", 0.3303, 0.1724, 0.9988], ["Si", 0.5039, 0.5007, 0.0004], ["Si", 0.6691, 0.8349, 0.0014], ["Si", 0.5057, 0.0096, 0.0017], ["Si", 0.664, 0.3293, 0.0022], ["Si", 0.8279, 0.6643, 0.0005], ["Si", 0.8378, 0.1694, 0.0025], ["C", 0.1654, 0.6643, 0.0121], ["C", 0.3329, 0.0023, 0.0114], ["C", 0.1629, 0.1671, 0.0128], ["C", 0.3343, 0.4979, 0.0123], ["C", 0.5009, 0.8373, 0.0133], ["C", 0.4992, 0.3333, 0.0139], ["C", 0.6657, 0.6672, 0.0148], ["C", 0.8353, 0.0003, 0.014], ["C", 0.6699, 0.1681, 0.0158], ["C", 0.8308, 0.4992, 0.0132], ["C", 0.0012, 0.8294, 0.0118], ["C", 0.9999, 0.3345, 0.0159], ["Si", 0.1661, 0.6664, 0.0537], ["Si", 0.3323, 0.9999, 0.0536], ["Si", 0.1655, 0.1668, 0.0538], ["Si", 0.3331, 0.4987, 0.0539], ["Si", 0.5, 0.8342, 0.0546], ["Si", 0.4992, 0.3331, 0.0547], ["Si", 0.6664, 0.6666, 0.0551], ["Si", 0.8344, 0.0002, 0.0547], ["Si", 0.6672, 0.1668, 0.0557], ["Si", 0.8331, 0.5001, 0.0546], ["Si", 0.0008, 0.8324, 0.0536], ["Si", 0.0006, 0.3336, 0.0554], ["C", 0.1667, 0.5, 0.0681], ["C", 0.3333, 0.8333, 0.0681], ["C", 0.1667, 1.0, 0.0681], ["C", 0.3333, 0.3333, 0.0681], ["C", 0.5, 0.6667, 0.0681], ["C", 0.5, 0.1667, 0.0681], ["C", 0.6667, 0.5, 0.0681], ["C", 0.8333, 0.8333, 0.0681], ["C", 0.6667, 1.0, 0.0681], ["C", 0.8333, 0.3333, 0.0681], ["C", 0.0, 0.6667, 0.0681], ["C", 0.0, 0.1667, 0.0681], ["Si", 0.1667, 0.5, 0.1091], ["Si", 0.3333, 0.8333, 0.1091], ["Si", 0.1667, 1.0, 0.1091], ["Si", 0.3333, 0.3333, 0.1091], ["Si", 0.5, 0.6667, 0.1091], ["Si", 0.5, 0.1667, 0.1091], ["Si", 0.6667, 0.5, 0.1091], ["Si", 0.8333, 0.8333, 0.1091], ["Si", 0.6667, 1.0, 0.1091], ["Si", 0.8333, 0.3333, 0.1091], ["Si", 0.0, 0.6667, 0.1091], ["Si", 0.0, 0.1667, 0.1091], ["C", 0.1667, 0.6667, 0.1228], ["C", 0.3333, 0.0, 0.1228], ["C", 0.1667, 0.1667, 0.1228], ["C", 0.3333, 0.5, 0.1228], ["C", 0.5, 0.8333, 0.1228], ["C", 0.5, 0.3333, 0.1228], ["C", 0.6667, 0.6667, 0.1228], ["C", 0.8333, 0.0, 0.1228], ["C", 0.6667, 0.1667, 0.1228], ["C", 0.8333, 0.5, 0.1228], ["C", 0.0, 0.8333, 0.1228], ["C", 0.0, 0.3333, 0.1228], ["Si", 0.1667, 0.6667, 0.1637], ["Si", 0.3333, 0.0, 0.1637], ["Si", 0.1667, 0.1667, 0.1637], ["Si", 0.3333, 0.5, 0.1637], ["Si", 0.5, 0.8333, 0.1637], ["Si", 0.5, 0.3333, 0.1637], ["Si", 0.6667, 0.6667, 0.1637], ["Si", 0.8333, 0.0, 0.1637], ["Si", 0.6667, 0.1667, 0.1637], ["Si", 0.8333, 0.5, 0.1637], ["Si", 0.0, 0.8333, 0.1637], ["Si", 0.0, 0.3333, 0.1637], ["C", 1.0, 0.5, 0.1772], ["C", 0.1667, 0.8333, 0.1772], ["C", 0.0, 0.0, 0.1772], ["C", 0.1667, 0.3333, 0.1772], ["C", 0.3333, 0.6667, 0.1772], ["C", 0.3333, 0.1667, 0.1772], ["C", 0.5, 0.5, 0.1772], ["C", 0.6667, 0.8333, 0.1772], ["C", 0.5, 1.0, 0.1772], ["C", 0.6667, 0.3333, 0.1772], ["C", 0.8333, 0.6667, 0.1772], ["C", 0.8333, 0.1667, 0.1772], ["Si", 1.0, 0.5, 0.2183], ["Si", 0.1667, 0.8333, 0.2183], ["Si", 0.0, 0.0, 0.2183], ["Si", 0.1667, 0.3333, 0.2183], ["Si", 0.3333, 0.6667, 0.2183], ["Si", 0.3333, 0.1667, 0.2183], ["Si", 0.5, 0.5, 0.2183], ["Si", 0.6667, 0.8333, 0.2183], ["Si", 0.5, 1.0, 0.2183], ["Si", 0.6667, 0.3333, 0.2183], ["Si", 0.8333, 0.6667, 0.2183], ["Si", 0.8333, 0.1667, 0.2183], ["C", 0.1667, 0.6667, 0.2319], ["C", 0.3333, 0.0, 0.2319], ["C", 0.1667, 0.1667, 0.2319], ["C", 0.3333, 0.5, 0.2319], ["C", 0.5, 0.8333, 0.2319], ["C", 0.5, 0.3333, 0.2319], ["C", 0.6667, 0.6667, 0.2319], ["C", 0.8333, 0.0, 0.2319], ["C", 0.6667, 0.1667, 0.2319], ["C", 0.8333, 0.5, 0.2319], ["C", 0.0, 0.8333, 0.2319], ["C", 0.0, 0.3333, 0.2319], ["H", 0.1667, 0.6667, 0.2551], ["H", 0.3333, 0.0, 0.2551], ["H", 0.1667, 0.1667, 0.2551], ["H", 0.3333, 0.5, 0.2551], ["H", 0.5, 0.8333, 0.2551], ["H", 0.5, 0.3333, 0.2551], ["H", 0.6667, 0.6667, 0.2551], ["H", 0.8333, 0.0, 0.2551], ["H", 0.6667, 0.1667, 0.2551], ["H", 0.8333, 0.5, 0.2551], ["H", 0.0, 0.8333, 0.2551], ["H", 0.0, 0.3333, 0.2551], ["N", 0.178, 0.8244, 0.9578], ["Mg", 0.2635, 0.526, 0.7055], ["B", 0.9759, 0.9837, 0.6924], ["B", 0.5876, 0.2361, 0.7022], ["O", 0.1414, 0.3129, 0.7609], ["B", 0.0322, 0.3076, 0.7433], ["B", 0.2918, 0.6587, 0.7622], ["O", 0.9157, 0.5009, 0.7991], ["O", 0.7049, 0.1365, 0.8706], ["Mg", 0.8328, 0.0076, 0.6464], ["Mg", 0.8219, 0.844, 0.9416], ["B", 0.4949, 0.6646, 0.8643], ["O", 0.9747, 0.7103, 0.7185], ["B", 0.8973, 0.7062, 0.6941], ["N", 0.72, 0.8997, 0.7711], ["Mg", 0.9174, 0.9121, 0.7927], ["B", 0.653, 0.8639, 0.8967], ["O", 0.9409, 0.3053, 0.9222], ["O", 0.9815, 0.4632, 0.9648], ["O", 0.418, 0.3441, 0.7323], ["O", 0.823, 0.3429, 0.8384], ["O", 0.3239, 0.1629, 0.63], ["O", 0.134, 0.1352, 0.9146], ["N", 0.6401, 0.6943, 0.733], ["O", 0.3232, 0.9923, 0.9179], ["O", 0.5276, 0.5042, 0.964], ["Mg", 0.5144, 0.8476, 0.95], ["Mg", 0.9025, 0.4719, 0.7109], ["O", 0.3176, 0.6954, 0.7354], ["O", 0.347, 0.6767, 0.965], ["B", 0.8164, 0.3147, 0.9141], ["Mg", 0.2623, 0.301, 0.9381], ["O", 0.6743, 0.3507, 0.6284], ["O", 0.7176, 0.2463, 0.6893], ["O", 0.9749, 0.958, 0.6294], ["O", 0.9091, 0.8927, 0.8369], ["O", 0.397, 0.9902, 0.8607], ["B", 0.3817, 0.7566, 0.8977], ["B", 0.9305, 0.8246, 0.645], ["O", 0.6332, 0.7658, 0.874], ["O", 0.315, 0.3677, 0.6885], ["Mg", 0.1178, 0.6508, 0.8069], ["O", 0.8919, 0.1928, 0.7458], ["O", 0.0837, 0.8983, 0.8696], ["Mg", 0.955, 0.1348, 0.9026], ["N", 0.3686, 0.6712, 0.872], ["B", 0.9801, 0.3177, 0.9545], ["O", 0.6647, 0.8389, 0.6301], ["O", 0.2287, 0.4599, 0.8427], ["O", 0.0031, 0.1212, 0.8624], ["N", 0.2683, 0.621, 0.7894], ["O", 0.1106, 0.0106, 0.7746], ["B", 0.3682, 0.2396, 0.811], ["O", 0.5722, 0.2223, 0.8423], ["N", 0.5258, 0.8618, 0.9074], ["O", 0.9927, 0.9777, 0.9638], ["O", 0.5113, 0.026, 0.6304], ["B", 0.4321, 0.1079, 0.8447], ["Mg", 0.6486, 0.4705, 0.6557], ["O", 0.0884, 0.0433, 0.7106], ["N", 0.6025, 0.9084, 0.7209], ["O", 0.7569, 0.4463, 0.7429], ["O", 0.7931, 0.652, 0.9646], ["Mg", 0.6777, 0.6003, 0.8796], ["O", 0.1336, 0.3122, 0.6289], ["O", 0.8242, 0.4202, 0.898], ["Mg", 0.2264, 0.4214, 0.7975], ["Mg", 0.1482, 0.9013, 0.7135], ["N", 0.0351, 0.4771, 0.6307], ["Mg", 0.8153, 0.1197, 0.7842], ["O", 0.5446, 0.041, 0.9649], ["Mg", 0.4936, 0.6859, 0.6502], ["Mg", 0.6357, 0.5068, 0.7227], ["Mg", 0.1603, 0.6086, 0.946], ["Mg", 0.3247, 0.9899, 0.6485], ["O", 0.4958, 0.4995, 0.6316], ["O", 0.3219, 0.1881, 0.9639], ["B", 0.1759, 0.5873, 0.6452], ["Mg", 0.7832, 0.117, 0.7099], ["Mg", 0.8938, 0.6167, 0.7658], ["O", 0.3259, 0.3272, 0.8726], ["O", 0.7873, 0.5717, 0.6867], ["N", 0.5204, 0.3117, 0.6881], ["N", 0.298, 0.8923, 0.6879], ["B", 0.3464, 0.4103, 0.8491], ["O", 0.5415, 0.1506, 0.7266], ["O", 0.4902, 0.6781, 0.6913], ["O", 0.0819, 0.78, 0.7842], ["O", 0.6704, 0.6199, 0.9214], ["O", 0.3266, 0.128, 0.8318], ["N", 0.8641, 0.1992, 0.6305], ["O", 0.67, 0.833, 0.9663], ["B", 0.5758, 0.7527, 0.7141], ["O", 0.2609, 0.9419, 0.7496], ["O", 0.1581, 0.8382, 0.6286], ["B", 0.1565, 0.9122, 0.7703], ["Mg", 0.3107, 0.3193, 0.6487], ["O", 0.3405, 0.3496, 0.8188], ["B", 0.2582, 0.8572, 0.9306], ["O", 0.0559, 0.4118, 0.7229], ["B", 0.2346, 0.7522, 0.6817], ["O", 0.8676, 0.6725, 0.8606], ["O", 0.7331, 0.2476, 0.7913], ["B", 0.2393, 0.5801, 0.8553], ["N", 0.1648, 0.6089, 0.6762], ["B", 0.8218, 0.3646, 0.8079], ["B", 0.6577, 0.9087, 0.747], ["O", 0.6555, 0.3039, 0.9668], ["B", 0.6982, 0.2232, 0.8514], ["O", 0.4939, 0.5501, 0.8512], ["B", 0.9467, 0.0454, 0.8384], ["O", 0.7875, 0.9386, 0.9084], ["Mg", 0.9249, 0.5199, 0.8636], ["N", 0.1284, 0.3429, 0.9615], ["O", 0.4177, 0.2349, 0.7848], ["O", 0.7916, 0.7179, 0.7758], ["B", 0.9538, 0.8205, 0.8563], ["O", 0.1368, 0.6265, 0.8512], ["Mg", 0.1742, 0.0192, 0.9419], ["Mg", 0.1852, 0.1237, 0.8743], ["N", 0.2529, 0.7407, 0.9116], ["Mg", 0.5281, 0.0507, 0.8959], ["Mg", 0.2427, 0.1937, 0.7533], ["Mg", 0.2169, 0.8293, 0.8746], ["B", 0.408, 0.3318, 0.7028], ["B", 0.6337, 0.182, 0.9533], ["O", 0.8497, 0.693, 0.6303], ["O", 0.6774, 0.1968, 0.9247], ["Mg", 0.6832, 0.1985, 0.6477], ["B", 0.7125, 0.7588, 0.7596], ["N", 0.9378, 0.8381, 0.6763], ["O", 0.8518, 0.194, 0.9673], ["Mg", 0.5959, 0.2719, 0.7626], ["N", 0.3125, 0.6546, 0.6311], ["Mg", 0.4156, 0.9297, 0.7259], ["B", 0.6582, 0.5829, 0.9495], ["O", 0.8866, 0.0396, 0.6863], ["O", 0.9296, 0.0923, 0.8123], ["B", 0.0055, 0.3296, 0.6326]]}, "definitions": "The barrier for holes is the channel's valence edge less the insulator's, and that for electrons is the insulator's conduction edge less the channel's. By our own rule, the glass's valence edge passes over one filled level for every 20 anions, which in oxides usually puts it 0.2 to 0.7 eV under the highest, and with nitrogen can put it further. Its conduction edge passes over up to as many empty levels that are spread over fewer than ten atoms.", "run_times": ["r²SCAN and HSE06 on the channel's crystal (8 atoms): 8 s on 16 vCPUs (Intel Xeon).", "melt, quench and vibrations of the glass with PET-MAD, 6 runs (137 atoms): 1,331 to 2,767 s each on 4 vCPUs (AMD EPYC, Intel Xeon).", "r²SCAN relaxation of the glass in the DFT code, 6 runs (137 atoms): 206 to 700 s each on 16 vCPUs (AMD EPYC, Intel Xeon).", "levels of the glass in the DFT code, once with HSE06 and twice with dielectric-dependent PBE0, 6 runs (137 atoms): 286 to 802 s each on 16 vCPUs (AMD EPYC, Intel Xeon).", "melt and quench of the insulator on the channel with PET-MAD, 10 runs (307 atoms): 1,260 to 2,042 s each on 16 vCPUs (AMD EPYC).", "r²SCAN relaxation of the stack in the DFT code, 10 runs (403 atoms): 172 to 356 s each on 16 vCPUs (AMD EPYC, Intel Xeon)."]}